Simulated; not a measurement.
{"formula": "Bi2Se3", "space_group": "C2/m", "property": "point defect", "of": {"defect": "O on Se's site", "site": ["Se", "4i", 0.1705, 0, 0.1391]}, "method": {"name": "HSE06 supercell at one k-point, with the atoms held where r²SCAN+rVV10 left them after a search in PBEsol, and corrected for its size", "program": "VASP 6.6.1, with our DFT code for the band gap and the permittivities, and pydefect 0.10.1 for the correction", "known_error": "This sort of defect wasn't checked systematically, but donors' levels deeper than 0.1 eV were 0.3 eV from measured ones on average, and anion vacancies' 0.5 eV."}, "notes": ["Charges from +2 to −2 were calculated, in a supercell of 50 atoms whose images lie 9.6 Å apart. There, at one mean-value k-point, away from Γ, VASP relaxed 17 defect structures with PBEsol, and then, with r²SCAN+rVV10, the best at each charge that the defect held. A relaxation stops, often at its first step in the second functional, once it is predicted to gain under 4 meV more in the first or 8 meV in the second, and that gain is counted. One that runs out of steps may have up to 50 meV left. The size correction (after Kumagai and Oba) uses a static permittivity of 14 to 81 by axis. Of three sites it is on the one that is lowest at a charge of 0, by 0.08 and 0.11 eV in PBEsol. Its other charges were started only there, and on another site its levels may differ.", "An electron that might trap itself beside it wasn't sought. Only the nearest neighbours are listed, so longer bonds may be left out.", "The remaining notes are on the crystal's structure and ground state.", "The ground state's two gaps alone don't show whether spin–orbit coupling has inverted the bands.", "Without spin–orbit coupling, the gap in r²SCAN+rVV10 of a compound of Pb, Bi or Po can be far wider than the real one, as it is in PbTe and Bi₂Te₃.", "With spin–orbit coupling a gap in r²SCAN+rVV10 is usually too narrow, unless the bands are inverted, so it needn't be nearer the real one than the gap without."], "values": {"host_band_gap_eV": 0.84}, "structure": {"cell": {"a": 14.923, "b": 4.044, "c": 9.557, "beta": 93.8}, "sites": [["Bi", "4i", 0.0217, 0, 0.2916], ["Bi", "4i", 0.2331, 0, 0.6989], ["Se", "4i", 0.1705, 0, 0.1391], ["Se", "4i", 0.3597, 0, 0.5049], ["Se", "4i", 0.4323, 0, 0.1439]], "relaxed_in": "r²SCAN+rVV10", "starting_structure": "a calculated one from the Materials Cloud three-dimensional crystals database, as copied in the data set Massive Atomic Diversity"}, "ground_state": {"method": "r²SCAN+rVV10", "program": "our DFT code", "energy_above_hull_meV_per_atom": 62, "magnetic_order": "none"}, "notes_on_the_results": {"notes": ["VASP then ran HSE06 on three of the defect's structures and on the perfect cell, with the atoms held. Those are the states that were stable in r²SCAN or might become so, and the hybrid hasn't tested any other charge. The valence-band top is the perfect cell's highest level, moved by r²SCAN's step from its k-point to the true top, and the gap of 0.8 eV is HSE06's by our DFT code. These values leave out spin–orbit coupling, which narrows the ground state's gap by 0.23 eV.", "As the Fermi level rises through the gap, the defect's charge goes from +2 to 0. (+2/0) lies 0.49 eV above the valence-band top and 0.35 eV below the conduction-band bottom. It takes more than one electron at once (negative U), and there the charge +1 lies 0.28 eV higher. No negative state was found to be stable in the gap.", "Counting from the valence-band top, the study from r²SCAN+rVV10's energies, in the same gap, has (+2/0) at 0.40 eV.", "At a charge of 0, it has 3 Bi at 2.23 to 2.31 Å, where Se had 3 Bi at 2.74 to 2.87 Å, and lies 0.9 Å off the site. At a charge of +2, it has 3 Bi at 2.19 to 2.33 Å, where Se had 3 Bi at 2.74 to 2.87 Å, and lies 0.9 Å off the site, and one Se atom has moved 0.9 Å towards the defect's site.", "The remaining notes are on the crystal's structure and ground state.", "The crystal lies 62 meV per atom above another structure of this formula, a measured one (COD 9011965) in space group R-3m."]}, "run_times": {"this_property": ["Our DFT code, r²SCAN single point, 2 runs (10 atoms): 9 s (40 k-points) and 14 s (144 k-points) on 4 vCPUs (AMD EPYC).", "Our DFT code, r²SCAN single point with band energies (10 atoms, 96 k-points, bands at 140 k-points): 14 s on 16 vCPUs (AMD EPYC).", "Our DFT code, r²SCAN single point with band energies, 5 runs (10 atoms): from 15 s (81 k-points, bands at 4 k-points) to 21 s (96 k-points, bands at 39 k-points) on 4 vCPUs (AMD EPYC), summing to 87 s.", "Our DFT code, HSE06 single point with band energies (10 atoms, 60 k-points, bands at 6 k-points): 3.0 min on 16 vCPUs (AMD EPYC).", "Our DFT code, r²SCAN DFPT Γ-point phonons, permittivity and Born charges with their ground state (10 atoms, 144 k-points, further k-points of its own for the field's response): 2.1 min on 16 vCPUs (AMD EPYC).", "pydefect, finite-size charge corrections, 20 runs: 2 to 3 s each on 4 vCPUs, summing to 46 s.", "Its runs, timed or not, include those on the perfect crystal, and the semilocal search for the defect's structures."]}}